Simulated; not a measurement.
{"formula": "PdH", "space_group": "Fm-3m", "property": "the bulk modulus, at the volume where the RPA's energy is least", "method": {"name": "the RPA on the bulk modulus, starting from the crystal as relaxed in r²SCAN", "program": "VASP 6.6.1; our DFT code", "by_quantity": ["bulk modulus: RPA"], "in_general": "Exact exchange plus correlation in the random-phase approximation (RPA), on r²SCAN's orbitals, at five volumes, without vibrations. The ground state's own method gives the curve's shape. Against measurements listed by Goldzak et al. (2022) and Levämäki et al. (2014), it missed on average by 2% for seven simple insulators, 4% for ten nonmagnetic transition metals and 7% for five soft metals. r²SCAN missed by 3, 8 and 6%. VASP gives the exchange and correlation energies, or our DFT code for a soft metal, and in a check the other repeats them. Our own scripts choose the cells, combine and extrapolate the runs, and fit the curve.", "caveats": ["The error is judged from the energies' scatter and their changes with the settings, and from the error of the volume, on which a modulus depends steeply. It leaves out the RPA's own error."]}, "notes": ["VASP calculated the energy by the RPA, with exact exchange, on r²SCAN's orbitals, at 7.06, 7.80, 8.62, 9.53 and 10.53 Å³ per atom.", "The error is judged from the energies' scatter and their changes with the settings, and from the error of the volume, on which a modulus depends steeply. It leaves out the RPA's own error. The calculations went as far as 216 k-points."], "values": {"bulk_modulus_by_the_RPA_in_GPa": 200}, "structure": {"cell": {"a": 4.101}, "sites": [["Pd", "4a", 0, 0, 0], ["H", "4b", 0.5, 0.5, 0.5]], "relaxed_in": "r²SCAN", "starting_structure": "a measured one from the Crystallography Open Database"}, "notes_on_the_results": {"notes": ["Bulk modulus by the RPA: 200 ± 21 GPa, at zero pressure and without vibrations. That is at 8.53 Å³ per atom, where its energy is least.", "From the same cells r²SCAN gives 187 GPa, at its own 8.62 Å³ per atom, and 198 at the RPA's volume. The two methods' own moduli differ by no more than the error, so this doesn't settle which is the larger.", "At those volumes the RPA's energy lies 227, 44, 0, 58 and 191 meV per atom above the lowest of them, and r²SCAN's figures are 246, 56, 0, 46 and 165.", "r²SCAN's curve is scaled and tilted to fit the RPA's energies, which scatter about it by 0.7 meV per atom. The symmetry is kept, so nothing here tests whether the crystal is stable."], "on_the_method": {"uncertainty_of_the_calculation": {"bulk modulus": "20 GPa"}}}, "run_times": {"this_calculation": ["Our DFT code, r²SCAN relaxation in a fixed cell, 5 runs (2 atoms, 23×23×23 k-mesh, 1 step): 4 s each on 4 vCPUs (AMD EPYC), summing to 20 s."]}}